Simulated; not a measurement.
{"subject": "Diffusion of S along the coincidence interface of Ru(0001) with O-terminated α-quartz SiO2(0001)", "series": ["Solutes and the host's own atoms diffusing along the coincidence interface of Ru(0001) with O-terminated α-quartz SiO2(0001), in which the moving element changes", "Diffusion of S along interfaces of Ru (hcp), in which the liner or cap changes"], "method": "Plane-wave PAW r²SCAN, at a cutoff of 540 eV, with no spin–orbit coupling, zero-point energy, tunnelling or entropy. The periodic cell has 159 sites and one defect, 9.8 Å from its images. Its size is fixed, as are the atoms at its second interface, 14.3 Å away through the Ru and 11.1 Å on the other side. The perfect crystal's cell has 96 sites, and meshes that are about as dense. A learned potential proposed the defect's forms and the hops between them, some of several atoms at once, from 4.5 Å into the Ru, where heights are negative, to 1.0 Å beyond the interface. The guest wasn't tried on the sites of the SiO2 or inside that, where it may lie lower. An optimiser of ours then relaxed on r²SCAN's forces the forms that might be lowest, and the forms and saddles of the lowest routes, aiming at 0.03 eV/Å, on 6 k-points and with a Gaussian smearing of 0.25 eV. Those runs had no spin. It passed by those of the host's hops that the potential, corrected by the case's DFT results, put about 0.3 eV or more under their route's top. For some lesser hop it found only a path that stays under the route's top, and no saddle. Hops in which atoms pass from site to site in a ring round the cell were left out. Each relaxed hop was traced from end to end, in steps that move no atom by more than about 1 Å, so a short one may have no points but its ends and its top. No frequencies were calculated. Each energy is a single point on 31 k-points, with a search for lower electronic states, extrapolated from a smearing of 0.15 eV. There the program solves a few k-points and interpolates to the rest, and the search's trials take a coarser mesh. The other methods are such single points on r²SCAN's deciding structures, on 31 k-points, scaled to their own volume of Ru: PBEsol (510 eV, lengths × 0.9954) and RPBE (510 eV, lengths × 1.0116). Lengths, charges and moments are r²SCAN's. A route is a chain of hops that carries S on without end, at least partly along the named direction, and its migration barrier is its highest point over that defect's lowest form. A guest and its vacancy or extra atom travel together, within about half the cell's width, so routes on which they part are left out. Each activation energy counts from the lowest state in its own cell, so where the interface binds the mover it can have a higher one than the crystal and still carry more. An activation energy adds the cost of forming that defect from the lowest state of S in the same cell, with the host's atoms taken from or given to the perfect crystal.", "known_errors": "In random cases without a gap, a second search, twice as hard and on another potential, changed the easiest direction's value by 0.03 eV on average (2% of the mean value), and by over 0.1 eV in 4 of 32, and the other direction's by 0.02 eV on average (1% of the mean value), and by over 0.1 eV in 3 of 32. In tests, mostly of metals' grain boundaries, a new search in a cell of about twice the area changed the easiest direction's value by 0.15 eV on average (8% of the mean value), and by over 0.1 eV in 7 of 12, and the other direction's by 0.13 eV on average (6% of the mean value), and by over 0.1 eV in 3 of 11. One ordered boundary or interface at 0 K isn't a real one, which is more disordered and has many routes.", "lab_check": "This sort missed its lab check, of activation energies along wires' interfaces. Differences between liners or caps were off by 0.39 eV, or 128% of their measured size. Real liners and caps are often amorphous, and ours are crystals.", "clean_interface": {"method": "r²SCAN", "surface_cells_of_wire_and_partner": [13, 4], "angle_between_their_shortest_lattice_vectors_deg": 13.9, "wire_strain_percent": 0, "partner_principal_strains_percent": [-0.9, -0.9], "wire_thickness_A": 14.3, "partner_thickness_A": 11.2, "wire_atoms_in_a_full_layer": 13, "wire_atoms_added_at_the_interface": 0, "wires_outer_layers": [{"atoms": 13, "spacing_from_the_partners_first_layer_A": 1.63}], "pairs_across_the_interface": {"Ru-O": {"shortest_A": 1.97, "within_2.54_A": {"pairs_per_nm2": 19.4, "mean_A": 2.16}}, "Ru-Si": {"shortest_A": 2.73, "within_3.08_A": {"pairs_per_nm2": 4.9, "mean_A": 2.97}}}, "work_of_parting_one_layer_within_the_wire_J_m2": 5.56, "found_by": "learned potentials' searches over translations and the number of the wire's atoms, with the lowest forms relaxed in r²SCAN. The orientation and termination were chosen, and the interface was kept sharp."}, "doubts": ["Some of these results are doubtful; see the notes after them."], "in_the_perfect_crystal": [{"defect": "S on a site", "searched": {"PET-MAD": {"starts": 5, "forms": 1}, "r²SCAN": {"forms": 1}}, "forms": [{"form": "A", "S": {"neighbours_A": {"Ru": [2.36, 2.36, 2.52, 2.52, 2.56, 2.56, 2.81, 2.81, 2.95]}, "next_atom_beyond_those_A": 2.99, "Voronoi_volume_A3": 13.7, "from_the_nearest_Ru_site_A": 0.48, "Bader_charge_e": -0.56}, "over_the_lowest_form_eV": {"r²SCAN": 0.0}}], "lowest_form_over_the_lowest_state_of_S_here_eV": {"r²SCAN": 0.0, "PBEsol": 0.0, "RPBE": 0.0}}, {"defect": "S in place of Ru, with one Ru vacancy", "searched": {"PET-MAD": {"starts": 40, "forms": 14, "paths": 136}, "r²SCAN": {"forms": 2, "paths": 1, "further_tops_looked_at": 6}}, "forms": [{"form": "A", "S": {"neighbours_A": {"Ru": [2.31, 2.31, 2.31, 2.31]}, "next_atom_beyond_those_A": 3.04, "Voronoi_volume_A3": 16.5, "from_the_nearest_Ru_site_A": 1.32, "Bader_charge_e": -0.5}, "emptiest_Ru_site_before_it_was_emptied": {"neighbours_A": {"Ru": [2.64, 2.64, 2.64, 2.64, 2.64, 2.64, 2.7, 2.7, 2.7, 2.7, 2.7, 2.7]}, "next_atom_beyond_those_A": 3.78, "Voronoi_volume_A3": 13.5}, "nearest_atom_to_that_site_now_A": 1.32, "S_to_that_A": 1.32, "over_the_lowest_form_eV": {"r²SCAN": 0.0}}, {"form": "B", "S": {"neighbours_A": {"Ru": [2.24, 2.27, 2.27, 2.59, 2.89, 2.89, 2.9, 2.9]}, "next_atom_beyond_those_A": 3.5, "Voronoi_volume_A3": 16.3, "from_the_nearest_Ru_site_A": 1.36, "Bader_charge_e": -0.49}, "emptiest_Ru_site_before_it_was_emptied": {"neighbours_A": {"Ru": [2.64, 2.64, 2.64, 2.64, 2.64, 2.64, 2.7, 2.7, 2.7, 2.7, 2.7, 2.7]}, "next_atom_beyond_those_A": 3.78, "Voronoi_volume_A3": 13.5}, "nearest_atom_to_that_site_now_A": 1.36, "S_to_that_A": 1.36, "over_the_lowest_form_eV": {"r²SCAN": 0.03}}], "lowest_form_over_the_lowest_state_of_S_here_eV": {"r²SCAN": 1.75, "PBEsol": 2.05, "RPBE": 1.69}, "main_hops": [{"hop": 1, "between_forms": ["A", "B"], "atoms_that_move_A": [["Ru", 2.58], ["S", 1.38]], "S_at_the_top": {"neighbours_A": {"Ru": [2.24, 2.34, 2.37, 2.37, 2.38]}, "next_atom_beyond_those_A": 2.7, "Voronoi_volume_A3": 12.3, "Bader_charge_e": -0.58}, "top_over_its_two_ends_eV": {"r²SCAN": [1.63, 1.6]}, "top_over_the_lowest_form_eV": {"r²SCAN": 1.63}}], "lowest_route_in_any_direction": {"hops_in_a_repeat": 4, "repeat_A": 4.26, "highest_hop": 1, "migration_barrier_eV": {"r²SCAN": 1.63, "PBEsol": 1.6, "RPBE": 1.5}}}, {"defect": "S as an interstitial, or on a site beside an interstitial Ru atom", "searched": {"PET-MAD": {"starts": 57, "forms": 5, "paths": 52}, "r²SCAN": {"forms": 2, "paths": 1}}, "forms": [{"form": "A", "S": {"neighbours_A": {"Ru": [2.12, 2.12, 2.12, 2.13, 2.13, 2.13]}, "next_atom_beyond_those_A": 3.34, "Voronoi_volume_A3": 9.6, "from_the_nearest_Ru_site_A": 1.89, "Bader_charge_e": -0.52}, "over_the_lowest_form_eV": {"r²SCAN": 0.0}}, {"form": "B", "S": {"neighbours_A": {"Ru": [2.03, 2.06, 2.07, 2.07]}, "next_atom_beyond_those_A": 2.79, "Voronoi_volume_A3": 11.5, "from_the_nearest_Ru_site_A": 1.49, "Bader_charge_e": -0.34}, "over_the_lowest_form_eV": {"r²SCAN": 0.59}}], "lowest_form_over_the_lowest_state_of_S_here_eV": {"r²SCAN": 2.09, "PBEsol": 2.24, "RPBE": 1.9}, "main_hops": [{"hop": 1, "between_forms": ["A", "B"], "atoms_that_move_A": [["S", 1.62]], "S_at_the_top": {"neighbours_A": {"Ru": [2.02, 2.02, 2.03]}, "next_atom_beyond_those_A": 2.31, "Voronoi_volume_A3": 10.7, "Bader_charge_e": -0.45}, "top_over_its_two_ends_eV": {"r²SCAN": [0.9, 0.31]}, "top_over_the_lowest_form_eV": {"r²SCAN": 0.9}}], "lowest_route_in_any_direction": {"hops_in_a_repeat": 2, "repeat_A": 2.7, "highest_hop": 1, "migration_barrier_eV": {"r²SCAN": 0.9, "PBEsol": 0.99, "RPBE": 0.85}}}], "at_the_interface": [{"defect": "S on a site", "searched": {"PET-MAD": {"starts": 42, "forms": 25}, "r²SCAN": {"forms": 4}}, "forms": [{"form": "A", "S": {"height_A": -0.95, "neighbours_A": {"Ru": [2.33, 2.4, 2.46, 2.5, 2.73, 2.78, 2.88]}, "next_atom_beyond_those_A": 3.05, "Voronoi_volume_A3": 15.6, "from_the_nearest_Ru_site_A": 0.44, "Bader_charge_e": -0.54}, "over_the_lowest_form_eV": {"r²SCAN": 0.0}}], "lowest_form_over_the_lowest_state_of_S_here_eV": {"r²SCAN": 0.07, "PBEsol": 0.09, "RPBE": 0.14}}, {"defect": "S in place of Ru, with one Ru vacancy", "searched": {"PET-MAD": {"starts": 292, "forms": 302, "paths": 383}, "r²SCAN": {"forms": 39, "paths": 16, "further_tops_looked_at": 12}}, "forms": [{"form": "A", "S": {"height_A": -0.98, "neighbours_A": {"Ru": [2.32, 2.48, 2.54, 2.58, 2.6, 2.63]}, "next_atom_beyond_those_A": 2.97, "Voronoi_volume_A3": 16.3, "from_the_nearest_Ru_site_A": 0.39, "Bader_charge_e": -0.54}, "emptiest_Ru_site_before_it_was_emptied": {"height_A": -0.76, "neighbours_A": {"O": [2.07, 2.13]}, "next_atom_beyond_those_A": 2.55, "Voronoi_volume_A3": 12.5}, "nearest_atom_to_that_site_now_A": 1.67, "S_to_that_A": 2.81, "host_atoms_well_off_their_sites": 1, "over_the_lowest_form_eV": {"r²SCAN": 0.0}}, {"form": "B", "S": {"height_A": -1.1, "neighbours_A": {"Ru": [2.27, 2.3, 2.33, 2.38]}, "next_atom_beyond_those_A": 2.93, "Voronoi_volume_A3": 17.4, "from_the_nearest_Ru_site_A": 1.41, "Bader_charge_e": -0.49}, "emptiest_Ru_site_before_it_was_emptied": {"height_A": -0.87, "neighbours_A": {"O": [2.19, 2.76], "Ru": [2.52, 2.55, 2.56, 2.58, 2.65, 2.67, 2.7, 2.71, 2.75]}, "next_atom_beyond_those_A": 3.11, "Voronoi_volume_A3": 13.3}, "nearest_atom_to_that_site_now_A": 1.7, "S_to_that_A": 1.7, "over_the_lowest_form_eV": {"r²SCAN": 0.82}}, {"form": "C", "S": {"height_A": -1.11, "neighbours_A": {"Ru": [2.28, 2.44, 2.44, 2.45, 2.51, 2.59], "O": [2.84, 2.86]}, "next_atom_beyond_those_A": 3.05, "Voronoi_volume_A3": 15.4, "from_the_nearest_Ru_site_A": 0.34, "Bader_charge_e": -0.52}, "emptiest_Ru_site_before_it_was_emptied": {"height_A": -0.77, "neighbours_A": {"O": [2.22, 2.49], "Ru": [2.59, 2.59, 2.6, 2.62, 2.64, 2.64, 2.71, 2.8, 2.81]}, "next_atom_beyond_those_A": 3.45, "Voronoi_volume_A3": 13.7}, "nearest_atom_to_that_site_now_A": 2.13, "S_to_that_A": 2.76, "host_atoms_well_off_their_sites": 3, "over_the_lowest_form_eV": {"r²SCAN": 1.24}}], "lowest_form_over_the_lowest_state_of_S_here_eV": {"r²SCAN": 0.0, "PBEsol": 0.0, "RPBE": 0.0}, "main_hops": [{"hop": 1, "between_forms": ["B", "C"], "atoms_that_move_A": [["Ru", 3.14], ["S", 1.23], ["O", 1.07]], "S_at_the_top": {"height_A": -1.09, "neighbours_A": {"Ru": [2.21, 2.26, 2.32, 2.35, 2.4]}, "next_atom_beyond_those_A": 2.64, "Voronoi_volume_A3": 12.9, "Bader_charge_e": -0.53, "moment_muB": 0.02}, "top_over_its_two_ends_eV": {"r²SCAN": [1.94, 1.51]}, "top_over_the_lowest_form_eV": {"r²SCAN": 2.76}}], "lowest_route_along_[2-1-10]": {"highest_hop": 1, "migration_barrier_eV": {"r²SCAN": 2.76, "PBEsol": 2.9, "RPBE": 2.6}}, "lowest_route_along_[01-10]": {"highest_hop": 1, "migration_barrier_eV": {"r²SCAN": 2.76, "PBEsol": 2.9, "RPBE": 2.6}}}, {"defect": "S as an interstitial, or on a site beside an interstitial Ru atom", "searched": {"PET-MAD": {"starts": 316, "forms": 179, "paths": 612}, "r²SCAN": {"forms": 16, "paths": 11, "further_tops_looked_at": 24}}, "forms": [{"form": "A", "S": {"height_A": 0.61, "neighbours_A": {"Ru": [2.19, 2.23, 2.24]}, "next_atom_beyond_those_A": 2.54, "Voronoi_volume_A3": 15.5, "from_the_nearest_Ru_site_A": 2.02, "Bader_charge_e": -0.3}, "host_atoms_well_off_their_sites": 5, "over_the_lowest_form_eV": {"r²SCAN": 0.0}}, {"form": "B", "S": {"height_A": 0.93, "neighbours_A": {"O": [1.7]}, "next_atom_beyond_those_A": 2.21, "Voronoi_volume_A3": 14.0, "from_the_nearest_Ru_site_A": 2.26, "Bader_charge_e": 0.23}, "host_atoms_well_off_their_sites": 1, "over_the_lowest_form_eV": {"r²SCAN": 0.98}}, {"form": "C", "S": {"height_A": 0.62, "neighbours_A": {"O": [1.6]}, "next_atom_beyond_those_A": 2.15, "Voronoi_volume_A3": 12.4, "from_the_nearest_Ru_site_A": 1.92, "Bader_charge_e": 0.42}, "host_atoms_well_off_their_sites": 4, "over_the_lowest_form_eV": {"r²SCAN": 1.43}}], "lowest_form_over_the_lowest_state_of_S_here_eV": {"r²SCAN": 0.1, "PBEsol": 0.12, "RPBE": 0.35}, "main_hops": [{"hop": 1, "between_forms": ["C", "B"], "atoms_that_move_A": [["S", 1.53], ["O", 1.09], ["O", 0.91], ["O", 0.82]], "S_at_the_top": {"height_A": 0.59, "neighbours_A": {"O": [1.6]}, "next_atom_beyond_those_A": 2.09, "Voronoi_volume_A3": 12.6, "Bader_charge_e": 0.41}, "top_over_its_two_ends_eV": {"r²SCAN": [0.64, 1.08]}, "top_over_the_lowest_form_eV": {"r²SCAN": 2.07}}], "lowest_route_along_[2-1-10]": {"highest_hop": 1, "migration_barrier_eV": {"r²SCAN": 2.07, "PBEsol": 2.09, "RPBE": 1.83}}, "lowest_route_along_[01-10]": {"highest_hop": 1, "migration_barrier_eV": {"r²SCAN": 2.07, "PBEsol": 2.09, "RPBE": 1.83}}}], "result": {"in the perfect crystal": {"carried_in_r²SCAN_by": "S as an interstitial, or on a site beside an interstitial Ru atom", "activation_energy_eV": {"r²SCAN": 2.99, "PBEsol": 3.23, "RPBE": 2.76}}, "along [2-1-10]": {"carried_in_r²SCAN_by": "S as an interstitial, or on a site beside an interstitial Ru atom", "activation_energy_eV": {"r²SCAN": 2.17, "PBEsol": 2.21, "RPBE": 2.18}}, "along [01-10]": {"carried_in_r²SCAN_by": "S as an interstitial, or on a site beside an interstitial Ru atom", "activation_energy_eV": {"r²SCAN": 2.17, "PBEsol": 2.21, "RPBE": 2.18}}, "segregation_energy_eV_negative_if_bound": {"r²SCAN": -2.7, "PBEsol": -2.62, "RPBE": -2.57}, "easiest_top_over_the_lowest_state_in_the_perfect_crystal_eV": {"r²SCAN": -0.53, "PBEsol": -0.41, "RPBE": -0.4}, "easiest_direction_less_the_perfect_crystal_eV": {"r²SCAN": -0.82, "PBEsol": -1.02, "RPBE": -0.58}, "agreement": "The methods agree on the sign. In r²SCAN, PBEsol and RPBE the activation energy is lower along the interface. They span 0.44 eV, or 43% of the largest.", "with_the_segregation_energy_counted": {"about": "That difference plus the segregation energy is the change in the activation energy of the flux of S, while it's dilute and in equilibrium with the perfect crystal. A strongly bound one soon fills its sites, and then gains less.", "easiest_direction_less_the_perfect_crystal_eV": {"r²SCAN": -3.52, "PBEsol": -3.64, "RPBE": -3.16}, "agreement": "The methods agree on the sign. In r²SCAN, PBEsol and RPBE that flux has a lower activation energy along the interface. They span 0.48 eV, or 13% of the largest."}, "log10_rates": {"about": "The common logarithm of (kT/h) exp(−E/kT), per second, with that activation energy as E. The prefactor is assumed, and entropies and correlation are left out, so it may be off by a few powers of ten.", "at_100_C": {"easiest direction": {"r²SCAN": -16.4, "PBEsol": -17.0, "RPBE": -16.6, "spread": 0.6}, "perfect crystal": {"r²SCAN": -27.5, "PBEsol": -30.7, "RPBE": -24.4, "spread": 6.3}}, "at_400_C": {"easiest direction": {"r²SCAN": -3.1, "PBEsol": -3.4, "RPBE": -3.2, "spread": 0.3}, "perfect crystal": {"r²SCAN": -9.2, "PBEsol": -11.0, "RPBE": -7.5, "spread": 3.5}}}}, "structures": {"of": "S as an interstitial, or on a site beside an interstitial Ru atom, at the interface, relaxed in r²SCAN", "cell_A": [[9.4652, 2.342, 0.0], [-6.7608, 7.0261, 0.0], [0.3336, -0.0335, 25.4261]], "interface_at_z_A": 12.71, "symbols": "Si Si Si Si O O O O O O O O Ru Ru Ru Ru Ru Ru Ru Ru Ru Ru Ru Ru Ru O O O O O O O O Si Si Si Si O O O O O O O O Si Si Si Si O O O O O O O O Si Si Si Si O O O O O O O O Si Si Si Si O O O O O O O O Ru Ru Ru Ru Ru Ru Ru Ru Ru Ru Ru Ru Ru Ru Ru Ru Ru Ru Ru Ru Ru Ru Ru Ru Ru Ru Ru Ru Ru Ru Ru Ru Ru Ru Ru Ru Ru Ru Ru Ru Ru Ru Ru Ru Ru Ru Ru Ru Ru Ru Ru Ru Ru Ru Ru Ru Ru Ru Ru Ru Ru Ru Ru Ru Ru Ru Ru Ru Ru Ru Ru Ru Ru Ru Ru Ru Ru Ru S", "lowest_form_A": [[6.59, 3.06, 21.91], [3.56, 6.03, 21.89], [2.09, 1.33, 21.9], [-1.09, 5.08, 21.99], [6.25, 1.89, 23.03], [3.45, 4.64, 22.68], [-4.71, 7.05, 22.89], [-0.81, 3.86, 23.06], [-1.66, 6.23, 23.01], [1.81, 2.61, 22.83], [3.22, 7.2, 22.99], [6.55, 4.45, 22.73], [-5.98, 7.07, 24.67], [-0.62, 2.4, 24.72], [-1.95, 4.68, 24.68], [-3.4, 7.06, 24.59], [2.08, 2.41, 24.73], [0.69, 4.68, 24.7], [-0.6, 7.06, 24.65], [4.86, 2.37, 24.68], [3.46, 4.68, 24.66], [2.1, 7.04, 24.68], [7.45, 2.32, 24.74], [6.18, 4.69, 24.66], [4.69, 7.06, 24.67], [-2.31, 7.1, 13.73], [1.57, 4.62, 13.59], [8.85, 2.23, 13.5], [-3.04, 3.79, 13.59], [0.5, 6.98, 13.65], [3.18, 2.32, 13.69], [-5.01, 5.41, 13.87], [-0.87, 2.48, 13.78], [0.91, 5.71, 14.62], [4.02, 1.34, 14.7], [-4.01, 4.47, 14.72], [-0.62, 1.12, 14.6], [5.24, 2.12, 15.44], [2.01, 6.26, 15.65], [0.76, 1.35, 15.36], [-2.98, 5.14, 15.77], [-0.34, 5.05, 15.41], [3.18, 0.85, 15.97], [4.6, 5.72, 15.58], [7.74, 2.98, 15.65], [6.47, 2.44, 16.43], [3.27, 5.7, 16.5], [1.71, 0.99, 16.58], [-1.55, 4.83, 16.46], [0.03, 8.06, 17.16], [2.94, 4.18, 16.95], [-5.45, 6.59, 17.17], [-1.57, 3.32, 17.05], [-1.37, 5.86, 17.69], [1.62, 2.11, 17.75], [3.41, 6.56, 17.87], [6.2, 3.6, 17.53], [-0.73, 7.21, 18.3], [2.28, 3.49, 18.25], [-5.65, 5.67, 18.46], [-2.26, 2.37, 18.18], [4.85, 1.05, 18.96], [1.2, 4.45, 18.98], [2.67, 8.66, 19.38], [6.25, 5.56, 19.15], [0.39, 6.89, 19.4], [3.41, 3.21, 19.35], [-4.27, 5.59, 19.31], [-1.08, 1.68, 19.04], [1.18, 5.66, 20.06], [4.36, 2.12, 20.05], [-3.51, 4.44, 20.15], [-0.39, 0.68, 20.11], [5.58, 2.95, 20.67], [2.64, 6.08, 20.56], [0.98, 1.3, 20.71], [-2.09, 4.93, 20.75], [0.38, 5.31, 21.42], [3.56, 1.35, 21.22], [5.05, 6.34, 21.39], [8.08, 2.76, 21.34], [8.52, 3.19, 1.3], [-2.32, 3.19, 1.3], [-3.66, 5.55, 1.26], [1.76, 0.85, 1.29], [0.4, 3.19, 1.32], [-0.96, 5.55, 1.28], [-2.3, 7.87, 1.27], [3.12, 3.19, 1.3], [1.75, 5.53, 1.28], [0.4, 7.88, 1.32], [5.81, 3.22, 1.31], [4.46, 5.54, 1.28], [3.09, 7.89, 1.31], [-6.36, 7.13, 3.43], [-0.95, 2.43, 3.44], [-2.31, 4.78, 3.41], [-3.64, 7.12, 3.42], [1.77, 2.43, 3.42], [0.41, 4.78, 3.42], [-0.95, 7.12, 3.43], [4.46, 2.43, 3.43], [3.11, 4.78, 3.43], [1.76, 7.11, 3.43], [7.17, 2.44, 3.45], [5.8, 4.79, 3.44], [4.46, 7.12, 3.42], [8.53, 3.24, 5.56], [-2.3, 3.24, 5.56], [-3.65, 5.58, 5.56], [1.77, 0.89, 5.57], [0.41, 3.24, 5.56], [-0.95, 5.58, 5.56], [-2.3, 7.92, 5.57], [3.12, 3.24, 5.56], [1.76, 5.58, 5.56], [0.41, 7.92, 5.56], [5.82, 3.24, 5.58], [4.46, 5.59, 5.57], [3.12, 7.92, 5.57], [0.43, 0.14, 7.7], [-0.94, 2.48, 7.67], [-2.28, 4.82, 7.7], [-3.63, 7.16, 7.71], [1.77, 2.48, 7.69], [0.4, 4.82, 7.69], [-0.94, 7.16, 7.69], [4.48, 2.48, 7.7], [3.12, 4.82, 7.68], [1.76, 7.17, 7.7], [7.17, 2.47, 7.69], [5.82, 4.82, 7.7], [4.47, 7.16, 7.7], [8.53, 3.28, 9.8], [-2.29, 3.27, 9.82], [-3.65, 5.61, 9.83], [1.81, 0.92, 9.82], [0.42, 3.25, 9.8], [-0.94, 5.64, 9.86], [-2.26, 7.96, 9.86], [3.13, 3.28, 9.83], [1.77, 5.61, 9.8], [0.39, 7.94, 9.83], [5.83, 3.26, 9.84], [4.45, 5.61, 9.85], [3.12, 7.94, 9.8], [-6.35, 7.17, 11.79], [-0.9, 2.5, 11.84], [-2.32, 4.79, 11.86], [-3.56, 7.14, 11.88], [1.81, 2.48, 11.86], [0.47, 4.78, 11.8], [-0.93, 7.1, 12.14], [4.36, 2.48, 11.94], [3.01, 4.86, 11.9], [1.71, 7.16, 11.84], [7.35, 2.45, 11.91], [5.82, 5.04, 11.91], [4.42, 7.24, 11.89], [5.88, 3.37, 13.33]], "top_of_the_easiest_route_A": [[6.59, 3.06, 21.91], [3.56, 6.03, 21.89], [2.09, 1.33, 21.9], [-1.09, 5.08, 21.99], [6.25, 1.89, 23.03], [3.45, 4.64, 22.68], [-4.71, 7.05, 22.89], [-0.81, 3.86, 23.06], [-1.66, 6.23, 23.01], [1.81, 2.61, 22.83], [3.22, 7.2, 22.99], [6.55, 4.45, 22.73], [-5.98, 7.07, 24.67], [-0.62, 2.4, 24.72], [-1.95, 4.68, 24.68], [-3.4, 7.06, 24.59], [2.08, 2.41, 24.73], [0.69, 4.68, 24.7], [-0.6, 7.06, 24.65], [4.86, 2.37, 24.68], [3.46, 4.68, 24.66], [2.1, 7.04, 24.68], [7.45, 2.32, 24.74], [6.18, 4.69, 24.66], [4.69, 7.06, 24.67], [-2.35, 7.93, 13.59], [0.91, 4.42, 13.72], [9.0, 2.08, 13.56], [-2.96, 3.75, 13.62], [0.48, 7.0, 13.61], [3.4, 3.12, 14.78], [-4.53, 5.81, 13.63], [-0.78, 2.27, 13.84], [0.66, 5.73, 14.63], [4.39, 1.76, 14.98], [-3.91, 4.64, 14.6], [-0.29, 0.96, 14.64], [5.85, 2.37, 15.25], [1.84, 6.05, 15.67], [1.23, 1.16, 15.2], [-3.16, 5.24, 15.9], [-0.67, 5.49, 15.48], [3.64, 1.1, 16.22], [4.39, 6.03, 15.19], [8.34, 2.85, 15.95], [6.89, 2.46, 16.49], [3.29, 6.06, 16.37], [2.06, 1.37, 16.57], [-1.71, 5.04, 16.6], [0.05, 8.05, 17.2], [3.46, 4.78, 17.34], [-5.06, 7.38, 17.72], [-1.56, 3.5, 17.09], [-1.52, 5.99, 17.88], [1.79, 2.83, 17.19], [3.46, 7.35, 17.3], [6.47, 3.63, 17.52], [-0.8, 7.34, 18.38], [2.43, 3.9, 18.21], [-5.56, 6.05, 18.43], [-2.17, 2.5, 18.21], [4.8, 1.3, 18.9], [1.23, 4.8, 18.84], [2.59, 8.79, 19.28], [6.21, 5.61, 19.11], [0.24, 7.08, 19.58], [3.22, 3.27, 19.45], [-4.34, 5.59, 19.38], [-0.98, 1.92, 19.13], [1.13, 5.84, 20.08], [4.28, 2.24, 20.08], [-3.53, 4.45, 20.16], [-0.39, 0.78, 20.11], [5.53, 3.04, 20.71], [2.62, 6.2, 20.57], [1.0, 1.3, 20.72], [-2.11, 4.93, 20.76], [0.38, 5.28, 21.39], [3.56, 1.36, 21.22], [5.06, 6.3, 21.4], [8.06, 2.78, 21.3], [8.53, 3.18, 1.29], [-2.31, 3.18, 1.3], [-3.65, 5.54, 1.26], [1.77, 0.84, 1.28], [0.41, 3.18, 1.32], [-0.95, 5.54, 1.28], [-2.29, 7.86, 1.27], [3.12, 3.18, 1.3], [1.76, 5.52, 1.27], [0.41, 7.87, 1.32], [5.82, 3.21, 1.31], [4.47, 5.53, 1.27], [3.1, 7.88, 1.3], [-6.34, 7.11, 3.43], [-0.93, 2.41, 3.44], [-2.3, 4.76, 3.4], [-3.63, 7.1, 3.41], [1.78, 2.41, 3.42], [0.43, 4.76, 3.41], [-0.94, 7.1, 3.42], [4.47, 2.41, 3.42], [3.13, 4.76, 3.43], [1.77, 7.09, 3.42], [7.19, 2.42, 3.43], [5.82, 4.76, 3.42], [4.48, 7.1, 3.42], [8.55, 3.2, 5.56], [-2.27, 3.2, 5.55], [-3.62, 5.55, 5.55], [1.79, 0.86, 5.56], [0.44, 3.2, 5.56], [-0.92, 5.54, 5.55], [-2.27, 7.88, 5.55], [3.14, 3.2, 5.56], [1.79, 5.54, 5.56], [0.43, 7.88, 5.55], [5.84, 3.2, 5.57], [4.49, 5.55, 5.56], [3.14, 7.89, 5.57], [0.46, 0.1, 7.69], [-0.9, 2.43, 7.69], [-2.25, 4.77, 7.68], [-3.61, 7.11, 7.69], [1.8, 2.42, 7.69], [0.43, 4.76, 7.67], [-0.91, 7.11, 7.69], [4.52, 2.42, 7.7], [3.16, 4.77, 7.7], [1.79, 7.12, 7.68], [7.2, 2.43, 7.69], [5.87, 4.76, 7.67], [4.51, 7.12, 7.69], [8.57, 3.23, 9.8], [-2.25, 3.2, 9.82], [-3.59, 5.58, 9.82], [1.87, 0.88, 9.86], [0.46, 3.2, 9.81], [-0.91, 5.56, 9.83], [-2.26, 7.87, 9.82], [3.18, 3.21, 9.82], [1.77, 5.58, 9.75], [0.43, 7.9, 9.81], [5.85, 3.21, 9.87], [4.54, 5.56, 9.78], [3.15, 7.89, 9.78], [-6.33, 7.1, 11.78], [-0.86, 2.41, 11.88], [-2.26, 4.69, 11.86], [-3.62, 7.04, 12.06], [1.8, 2.46, 11.9], [0.5, 4.73, 11.8], [-0.82, 7.09, 11.93], [4.64, 2.32, 11.95], [3.14, 5.02, 11.78], [1.74, 7.12, 11.83], [7.31, 2.44, 11.87], [5.88, 4.84, 11.92], [4.51, 7.18, 11.8], [3.67, 3.69, 13.31]]}, "notes_on_the_results": {"doubts": ["For S in place of Ru, with one Ru vacancy, at the interface: the final single point at its highest point along [2-1-10] is magnetic, which lowers it by 0.08 eV in r²SCAN, and it wasn't relaxed in that state.", "For S in place of Ru, with one Ru vacancy, at the interface: the final single point at its highest point along [01-10] is magnetic, which lowers it by 0.08 eV in r²SCAN, and it wasn't relaxed in that state.", "For S as an interstitial, or on a site beside an interstitial Ru atom, at the interface: in its lowest form the two sides have sheared by 0.4 Å, which one defect couldn't do to a wide interface, so its energy depends on the cell's coverage."]}, "run_times": ["search for forms and paths on the learned potential PET-MAD, 36 runs (95 to 160 atoms): 2 to 3,748 s each on 8 vCPUs (AMD EPYC, AMD EPYC 9755, Intel Xeon).", "search for forms and paths on the learned potential PET-MAD, 2 runs (158 to 160 atoms): 9,325 to 15,549 s each on 16 vCPUs (AMD EPYC).", "force constants on the learned potential PET-MAD, from which DFT's optimiser starts, 30 runs (158 to 160 atoms): 45 to 328 s each on 8 vCPUs (AMD EPYC, AMD EPYC 9755, Intel Xeon).", "r²SCAN relaxations of forms, paths and saddles in the DFT code, 40 runs (158 to 160 atoms): 20 to 416 s each on one H100.", "r²SCAN single point, with a search for lower electronic states, in the DFT code, 14 runs (96 to 160 atoms): 35 to 92 s each on one H100.", "PBEsol stresses of the perfect crystal, for its lattice, in the DFT code (2 atoms): 13 s on 16 vCPUs (AMD EPYC).", "PBEsol single point, with a search for lower electronic states, in the DFT code, 5 runs (158 to 160 atoms): 25 to 38 s each on one H100.", "RPBE stresses of the perfect crystal, for its lattice, in the DFT code (2 atoms): 13 s on 16 vCPUs (AMD EPYC).", "RPBE single point, with a search for lower electronic states, in the DFT code, 5 runs (158 to 160 atoms): 27 to 41 s each on one H100.", "PBEsol single point, with a search for lower electronic states, in the DFT code (159 atoms): 32 s on one H200.", "RPBE single point, with a search for lower electronic states, in the DFT code (159 atoms): 28 s on one H200.", "r²SCAN relaxations of forms, paths and saddles in the DFT code, 9 runs (95 to 97 atoms): 283 to 1,830 s each on 8 vCPUs (AMD EPYC 9755).", "PBEsol single point, with a search for lower electronic states, in the DFT code, 7 runs (95 to 97 atoms): 311 to 918 s each on 8 vCPUs (AMD EPYC, AMD EPYC 9755).", "RPBE single point, with a search for lower electronic states, in the DFT code, 7 runs (95 to 97 atoms): 413 to 867 s each on 8 vCPUs (AMD EPYC, AMD EPYC 9755).", "r²SCAN single point, with a search for lower electronic states, in the DFT code, 3 runs (95 atoms): 1,184 to 1,612 s each on 8 vCPUs (AMD EPYC 9755).", "r²SCAN single point, with a search for lower electronic states, in the DFT code (96 atoms): 357 s on 16 vCPUs (AMD EPYC)."]}